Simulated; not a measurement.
{"fragment": "Br", "formula": "Br", "face": "tetragonal MoSi₂(110)", "about": "Part of a network of reactions for the thermal atomic layer deposition of MoSi2 on itself. The slab was cut from the crystal at rev-vdW-DF2's lattice (a = 3.215, c = 7.867 Å), and is 6.8 Å thick, with its lowest 50% of atoms held and Mo and Si outermost. In rev-vdW-DF2 its surface energy is 8% above that of the lowest face that was tried, (112), at chemical potentials midway between those of the film's equilibria with its two neighbouring solids. In rev-vdW-DF2's tests of this slab with Cl, CO and an adatom, a finer k-mesh than the energies' moved an energy of adsorption by up to 0.005 eV (0.2%), a wider cell (where the site was the same) by 0.007 eV (0.3%), and more held layers by 0.04 eV (2.1%), where the percentages are of those energies' mean size. The film is taken to be this form of the crystal, though it may grow in another, or be amorphous.", "method": "Plane-wave PAW DFT. rev-vdW-DF2 made the structures and vibrations, from starts that learned potentials proposed, and r²SCAN+rVV10, optB88-vdW and RPBE are single points on those structures. optB88-vdW is close kin to rev-vdW-DF2, so their agreement shows little, and RPBE has no dispersion, so it binds large fragments too weakly. A star marks what is adsorbed. Each fragment is alone in its cell on a clean face, where a film that grows is crowded and rough. Energies are electronic, with no zero-point energy unless they say so. The slab is Mo28Si56, with its lowest 42 atoms held, in a cell of 1.25 nm² by 22.5 Å, with a dipole correction. Its k-mesh is 2×2 shifted for structures and 3×3 for energies, which are extrapolated from a Gaussian smearing of 0.2 eV. Each energy had a search for lower electronic states. rev-vdW-DF2's also tested for a magnet, and the other methods have spin only where it found one. Free molecules and solids were relaxed in rev-vdW-DF2 too, in cells and meshes of their own, and each method has one cutoff for them and the slab. Atoms count as bonded within 1.22 times the sum of their covalent radii plus 0.1 Å, and hollows of different stacking aren't told apart. Wavenumbers are with the slab held still, so by the reduced mass the stretch of a bond to one of its atoms is too low, by up to about half where that atom is much the lighter.", "search": "The learned potential PET-MAD relaxed 32 starts, which were made by docking it at random sites. Another learned potential relaxed 48 more starts. DFT relaxed 1 of the proposed structures.", "known_errors": ["Against 9 binding energies of H, O and small molecules on Ru, Rh and Ir, derived from measurements, the mean absolute error was 0.33 eV (29% of the mean size) in rev-vdW-DF2, 0.49 (43%) in r²SCAN+rVV10, 0.33 (29%) in optB88-vdW and 0.29 (25%) in RPBE. In rev-vdW-DF2, all of them were too strong. RPBE's error is mostly that of NH₃ and two alkanes, which it binds too weakly or not at all. In rev-vdW-DF2, 7 differences between them of over 0.2 eV (0.61 on average) were 25% off, and 100% had the right sign. So rev-vdW-DF2 missed our pass mark (0.2 eV and 25%, with differences under 50% off and 85% right in sign). Trends between faces are barely tested. No measured case had a halogen, a precursor or a large ligand, or was on Mo or a compound.", "A random 75 early fragments were searched again, about three times as hard and from another seed. In rev-vdW-DF2 that found a state over 0.1 eV lower (3% of a mean formation energy) in 6 of them, by at most 0.8 eV. The larger ones among them had had about 50 to 65 starts on PET-MAD, where later ones have 112."], "adsorption_energy_eV": {"reaction": "Br(g) → Br*", "unpaired_electrons_in_the_gas": 1, "rev-vdW-DF2": -3.31, "r²SCAN+rVV10": -3.35, "optB88-vdW": -3.31, "RPBE": -2.8, "range": "0.55 eV, 17% of their mean size (0.04 eV without RPBE)", "signs": "agree"}, "formation_energy_eV": {"reaction": "HBr(g) → Br* + 0.5 H2(g)", "rev-vdW-DF2": -1.62, "r²SCAN+rVV10": -1.66, "optB88-vdW": -1.69, "RPBE": -1.2, "range": "0.49 eV, 32% of their mean size (0.07 eV without RPBE)", "signs": "agree"}, "desorption": {"about": "Whole, by detailed balance with an ideal gas, assuming that every collision sticks with no barrier, on 15 sites a nm². It may react sooner. The adsorbate's atoms vibrate harmonically on a rigid slab, with imaginary modes and those under 50 cm⁻¹ raised to that, which understates the entropy of what is loosely bound.", "°C": [200, 300, 400], "rev-vdW-DF2_zero_point_change_on_adsorbing_eV": 0.02, "free_energy_of_adsorption_at_10_Pa_eV": {"rev-vdW-DF2": [-2.34, -2.14, -1.94], "r²SCAN+rVV10": [-2.38, -2.18, -1.98], "optB88-vdW": [-2.34, -2.14, -1.94], "RPBE": [-1.83, -1.63, -1.43]}, "log10_rate_constant_per_s": {"rev-vdW-DF2": [-20.9, -14.9, -10.6], "r²SCAN+rVV10": [-21.4, -15.3, -11.0], "optB88-vdW": [-21.0, -14.9, -10.7], "RPBE": [-15.5, -10.4, -6.8], "range": [5.9, 4.9, 4.2], "range_without_RPBE": [0.5, 0.4, 0.4]}}, "in_rev-vdW-DF2": {"bonded": "Br to 1 Mo", "bonds_to_the_slab_Å": {"Br1–Mo(s)": [2.55]}, "bader_charge_e": -0.51, "work_function_eV": {"clean": 4.45, "with_it": 4.87}, "d_band_centre_of_the_bonded_atoms_when_clean_eV": -0.11, "largest_move_of_a_slab_atom_Å": 0.12, "wavenumbers_cm-1": "39 45 167", "structure_Å": "Br1 0.00 0.00 2.56; Mo(s) 0.00 -0.01 0.01"}, "run_times": ["a search for a fragment's poses with the learned potential PET-MAD (85 atoms): 63 s on 16 vCPUs (AMD EPYC).", "relaxations with a learned potential, and not DFT (85 atoms): 3 s on one shared H100.", "rev-vdW-DF2 relaxation of a slab, 2 runs (84 to 85 atoms): 23 to 29 s each on 16 vCPUs (AMD EPYC).", "rev-vdW-DF2 single point on a slab, with a search for lower electronic states, 3 runs (84 to 85 atoms): 35 to 340 s each on 16 vCPUs (AMD EPYC, Intel Xeon).", "r²SCAN+rVV10 single point on a slab, with a search for lower electronic states, 2 runs (84 to 85 atoms): 83 to 251 s each on 16 vCPUs (AMD EPYC, Intel Xeon).", "optB88-vdW single point on a slab, with a search for lower electronic states, 2 runs (84 to 85 atoms): 57 to 63 s each on 16 vCPUs (AMD EPYC, Intel Xeon).", "RPBE single point on a slab, with a search for lower electronic states, 2 runs (84 to 85 atoms): 84 to 101 s each on 16 vCPUs (Intel Xeon).", "rev-vdW-DF2 force constants of an adsorbate by finite differences in the DFT code (85 atoms): 188 s on 16 vCPUs (Intel Xeon)."]}